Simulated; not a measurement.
{"formula": "Ba2Cu2NiF12", "space_group": "P-1", "property": "electronic permittivity and Born charges", "method": {"name": "HSE06 perturbation theory, with the ions held, on the structure from r²SCAN+U (U = 2.4 eV on Ni), in its magnetic order", "program": "dft", "known_error": "In our tests of HSE06 on 15 magnetic insulators, beside four in which it gave no value or didn't finish, the electronic permittivity was typically 6% from the measured one, and no crystal's mean error was much over 10%, except in two compounds of Eu, whose values were 20 and 51% too high."}, "notes": ["The indices and the reflectance, at normal incidence, hold well below the gap and above the vibrations, and the polarisability is by Clausius and Mossotti's relation. A single permittivity is a mean over directions, and the single index and the reflectance follow from the mean electronic permittivity. The principal indices are listed lowest first, and the birefringence is their spread.", "Tensors have x along a and y in the plane of a and b, and a Born tensor is that of the atom at its site's listed position, with a row for each direction of the field. An element's sites are numbered in the structure's order.", "The structure's stability wasn't tested in HSE06.", "The remaining notes are on the crystal's structure and ground state.", "r²SCAN+U can choose the wrong magnetic order, or give one to a crystal that really has none."], "caution": "Some of these results are doubtful; see the notes after them.", "structure": {"cell": {"a": 5.253, "b": 6.838, "c": 7.458, "alpha": 63.53, "beta": 70.82, "gamma": 73.84}, "sites": [["Ba", "2i", 0.2061, 0.2951, 0.251], ["Cu", "2i", 0.4381, 0.7214, 0.3414], ["Ni", "1a", 0, 0, 0], ["F", "2i", 0.0543, 0.7105, -0.0007], ["F", "2i", 0.1106, 0.8832, 0.2656], ["F", "2i", 0.2537, 0.4665, 0.5414], ["F", "2i", 0.3267, 0.84, 0.5426], ["F", "2i", 0.3798, 0.0358, 0.8364], ["F", "2i", 0.4737, 0.4043, 0.851]], "relaxed_in": "r²SCAN+U (U = 2.4 eV on Ni)", "starting_structure": "a guess, made by putting other elements into another crystal's structure, and relaxing or resizing it with learned potentials"}, "values": {"electronic_permittivity": 3.28, "refractive_index": 1.81, "principal_refractive_indices": [1.693, 1.832, 1.906], "birefringence": 0.212, "reflectance_below_the_gap": 0.083, "electronic_polarisability_Å3_per_formula_unit": 23.1, "electronic_permittivity_tensor": [[3.48, 0.09, -0.11], [0.09, 3.05, -0.29], [-0.11, -0.29, 3.33]], "born_charges_e": [{"site": "Ba", "mean": 2.75, "tensor": [[2.65, 0.05, 0.03], [0.09, 2.94, 0.11], [0.04, -0.03, 2.68]]}, {"site": "Cu", "mean": 2.54, "tensor": [[2.01, 0.03, -0.04], [-0.21, 2.85, -0.35], [0.36, -0.57, 2.75]]}, {"site": "Ni", "mean": 2.2, "tensor": [[2.28, 0.23, 0.15], [0.13, 2.28, -0.11], [0.01, -0.15, 2.03]]}, {"site": "F1", "mean": -1.27, "tensor": [[-1.1, -0.1, -0.26], [-0.12, -1.6, 0.1], [-0.14, 0.12, -1.12]]}, {"site": "F2", "mean": -0.89, "tensor": [[-1.11, 0.27, -0.2], [0.17, -0.78, 0.09], [-0.19, 0.11, -0.77]]}, {"site": "F3", "mean": -1.35, "tensor": [[-1.29, 0.04, 0.08], [0.23, -1.31, 0.67], [-0.18, 0.87, -1.44]]}, {"site": "F4", "mean": -1.0, "tensor": [[-0.81, 0.04, -0.02], [0.01, -1.13, -0.24], [-0.05, -0.3, -1.06]]}, {"site": "F5", "mean": -0.79, "tensor": [[-0.74, -0.2, 0.3], [0.04, -0.88, 0.14], [0.17, 0.23, -0.75]]}, {"site": "F6", "mean": -1.09, "tensor": [[-0.75, -0.24, 0.02], [-0.27, -1.23, -0.48], [-0.02, -0.35, -1.29]]}]}, "ground_state": {"method": "r²SCAN+U", "program": "dft", "energy_above_hull_meV_per_atom": 0, "magnetic_order": "ferrimagnetic", "kind_of_order_is_decided_in_this_method": false}, "notes_on_the_results": {"notes": ["Where the gap without exact exchange is narrow or closed, as it is here, HSE06's electronic permittivity can be far off.", "The remaining notes are on the crystal's structure and ground state.", "The magnetic order is undecided, since the lowest states are too close to rank with confidence.", "The gap depends on the order: in r²SCAN+U and on the same k-points, another state, with opposed spins and no net moment, has a gap that is 0.08 eV wider.", "The crystal has moments on Cu, which has no U, and in our tests on such compounds the gap in r²SCAN+U was typically a third of HSE06's."]}, "run_times": {"this_property": ["HSE06 single point (17 atoms, 36 k-points, spin-polarised): 5.7 min on 16 vCPUs (AMD EPYC).", "HSE06 DFPT permittivity and Born charges with their ground state (17 atoms, 36 k-points, further k-points of its own for the field's response, spin-polarised): 14 min on 32 vCPUs (AMD EPYC).", "Together these used 9.2 vCPU-hours."]}}